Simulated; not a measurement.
{"material": "amorphous GeS", "nominal_atomic_percent": {"Ge": 50.0, "S": 50.0}, "how_its_cells_were_made": "A learned potential (a NEP) cooled 6 melts of about 100 atoms (starting temperature 1200 K) at 0.7 K/ps, under 0.3 GPa, and another, PET-MAD, annealed them. VASP, in r²SCAN+rVV10 without spin, then relaxed each glass's atoms and volume at 0 K. The melts were cooled under a load, which was chosen to bring six trial glasses near their measured densities. So fast a quench leaves more disorder than a real glass has, and the composition may really crystallise or unmix.", "cell": "Number 5 of 6. One cell's values scatter about the glass's.", "atoms_in_the_cell": {"Ge": 50, "S": 50}, "structure": {"method": "A learned potential's quench, last relaxed in r²SCAN+rVV10 by our DFT code.", "cubic_cell_side_angstrom": 13.325, "positions_angstrom": {"Ge": [[5.72, 11.32, 1.84], [8.28, 0.67, 2.81], [1.08, 0.83, 11.27], [9.65, 10.94, 13.14], [10.36, 5.88, 7.62], [4.33, 7.95, 0.72], [12.27, 3.22, 2.07], [12.62, 1.32, 6.31], [9.84, 7.8, 2.26], [9.34, 0.1, 5.97], [9.78, 4.89, 5.18], [2.88, 11.12, 11.18], [5.75, 10.49, 9.37], [4.85, 0.27, 1.62], [8.5, 7.47, 11.83], [2.15, 11.03, 6.73], [4.06, 7.46, 6.85], [9.73, 10.96, 5.59], [9.97, 4.22, 10.93], [4.77, 4.12, 7.76], [7.22, 1.29, 6.65], [6.51, 3.11, 9.73], [13.17, 9.01, 3.19], [1.03, 4.0, 7.57], [2.67, 4.47, 2.22], [12.19, 8.16, 9.65], [11.45, 5.26, 12.7], [7.01, 3.08, 0.03], [2.45, 0.89, 1.31], [0.2, 1.07, 2.51], [9.96, 10.62, 9.69], [9.91, 4.01, 2.64], [3.89, 5.92, 11.83], [6.43, 4.58, 4.84], [0.04, 13.0, 4.55], [4.86, 7.49, 10.11], [10.69, 0.97, 12.89], [2.54, 3.61, 11.06], [8.25, 11.69, 1.9], [7.48, 7.37, 6.83], [3.28, 9.44, 3.52], [12.33, 4.84, 8.69], [12.38, 11.36, 13.09], [8.69, 9.71, 7.61], [0.93, 4.35, 5.14], [12.19, 10.8, 4.89], [0.04, 6.43, 3.84], [12.31, 11.71, 9.14], [4.16, 0.44, 9.01], [5.99, 1.37, 3.5]], "S": [[4.4, 5.11, 5.61], [2.33, 8.89, 5.43], [5.68, 6.35, 13.25], [2.74, 4.86, 8.73], [13.17, 10.47, 6.85], [4.77, 10.1, 0.2], [4.88, 10.93, 3.88], [11.18, 6.7, 4.33], [7.85, 6.23, 4.39], [2.15, 12.62, 5.02], [4.37, 2.15, 10.73], [10.02, 1.18, 4.13], [12.15, 2.94, 13.11], [11.83, 13.11, 1.4], [6.67, 8.82, 10.62], [10.47, 8.72, 11.06], [6.88, 11.27, 7.69], [8.55, 10.32, 3.75], [10.72, 0.95, 7.52], [7.59, 3.54, 6.49], [8.94, 5.5, 9.38], [11.62, 3.08, 9.83], [5.07, 12.17, 10.69], [13.26, 6.32, 10.18], [2.77, 2.94, 0.41], [5.79, 8.55, 5.93], [1.96, 12.71, 9.63], [1.62, 9.95, 2.1], [1.02, 1.76, 7.72], [11.26, 8.02, 7.64], [4.31, 7.57, 2.88], [8.37, 2.57, 11.35], [5.82, 6.19, 8.53], [8.56, 11.59, 11.21], [12.26, 13.08, 11.32], [7.0, 1.0, 8.84], [2.14, 2.88, 3.92], [2.49, 7.38, 12.92], [12.22, 3.33, 5.25], [8.53, 8.94, 0.33], [9.65, 5.59, 0.94], [3.86, 9.26, 8.99], [5.29, 0.93, 5.58], [0.19, 9.85, 10.08], [6.29, 0.83, 13.3], [5.93, 3.56, 2.93], [8.93, 2.28, 1.32], [11.86, 8.74, 1.4], [0.23, 5.16, 1.85], [1.96, 12.74, 12.98]]}}, "density": {"method": "The volume that VASP's r²SCAN+rVV10 gave after the learned potential's quench.", "known_error": "It was about 4% under the measured density in 32 chalcogenide glasses and films.", "g_per_cm3": 3.67}, "thermal_conductivity": {"method": "Calculated by the harmonic theory of Allen and Feldman, in r²SCAN+rVV10 without spin, by our plane-wave PAW DFT code. That relaxed the cell's atoms again at its volume, to 0.003 eV/Å, and found its force constants by perturbation theory, at 300 eV and Γ. They were interpolated to 4×4×4 wavevectors. The long-ranged forces of the Born charges are left out in this cell, where the filled and empty levels at that k-point, which may be a defect's, lie within 0.5 eV, and the levels there are smeared by 0.05 eV. A mode's diffusivity sums its couplings to the others by the heat flux, and we gave that sum's delta function a Gaussian's standard deviation of 0.55 meV, which is four spacings of the lower half of the modes. The modes have Bose–Einstein statistics, and the structure is frozen at every temperature. Anharmonicity, the long free paths of sound waves, any electrons' heat and a film's interfaces are left out.", "known_error": "It usually reads low, and it failed its check on changes. For about 35 chalcogenide glasses and films at room temperature, it gave a median of about 0.75 of the measured value, and 0.6 to 1.15 for eight in ten. Most bulk selenides read about 0.7, as did Ge₂Sb₂Te₅, the best-measured film, while one laboratory's films and two Te-rich glasses mostly read high. It followed the changes among bulk Ge–Ga–Se glasses, but among like tellurides it did worse than assuming none. Other temperatures are unchecked, and many such glasses soften or crystallise below 600 K.", "at_300_k_w_per_m_k": 0.27, "along_x_y_and_z_at_300_k_w_per_m_k": [0.252, 0.267, 0.289], "by_temperature_w_per_m_k": {"100 K": 0.223, "150 K": 0.248, "200 K": 0.26, "250 K": 0.266, "300 K": 0.27, "400 K": 0.274, "500 K": 0.275, "600 K": 0.276}}, "run_times": ["r²SCAN+rVV10 relaxation, perturbation theory and Allen–Feldman sums in our DFT code (100 atoms): 546 s on 16 vCPUs (AMD EPYC)."]}